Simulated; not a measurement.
{"formula": "CaSb4Te7", "space_group": "P-3m1", "property": "Seebeck coefficient against doping and temperature", "of": {"carriers": "holes"}, "method": {"name": "Boltzmann equation at a constant relaxation time, on r²SCAN's bands with spin–orbit coupling and without rVV10", "program": "The DFT code and BoltzTraP2 26.3.1", "known_error": "In our tests on six undoped semimetals at 300 K, it had the wrong sign in four, and missed the measured coefficients by 9 to 177 μV/K. In later tests with the DFT code on ScAs and WSi₂, whose bands overlap by over 1 eV, it had the right signs, and missed their small coefficients by up to 7 μV/K. In our tests on 18 doped crystals with gaps under 1 eV in r²SCAN, it missed 76 measured coefficients by 24 μV/K in the median, and nine in ten by under 100."}, "notes": ["BoltzTraP2 interpolated the bands from 37 k-points that symmetry leaves distinct, and misses further points near the edges by about 16 meV.", "Each mass is that of one parabolic band with as many holes and the same conductivity or Seebeck coefficient. Those are of the holes alone, and count the undoped crystal's own among them.", "The values without an axis are for grains of all orientations side by side.", "While one sign of carrier conducts, the coefficient depends on how the relaxation time changes with energy, and not on its length. The second set of values has scattering in proportion to the density of states, which in doped crystals missed measurements by more, nearly always falling short, and sometimes had the wrong sign.", "Doping only moves the Fermi level in the static crystal's bands, which is crude at 10²¹ per cm³. Phonon drag and polarons are left out, and whether the crystal can be so doped or so heated isn't calculated.", "The remaining notes are on the crystal's structure and ground state.", "Without spin–orbit coupling, a narrow gap in r²SCAN+rVV10 of a compound of Sb, Te, Hg or Tl can be too wide as well as too narrow.", "With spin–orbit coupling a gap in r²SCAN+rVV10 is usually too narrow, so it needn't be nearer the real one than the gap without."], "caution": "Some of these results are doubtful; see the notes after them.", "values": {"seebeck_coefficient_microvolt_per_K": null}, "structure": {"cell": {"a": 4.317, "c": 24.433}, "sites": [["Ca", "1a", 0, 0, 0], ["Sb", "2d", "1/3", "2/3", 0.1604], ["Sb", "2d", "1/3", "2/3", 0.4197], ["Te", "1b", 0, 0, 0.5], ["Te", "2c", 0, 0, 0.2282], ["Te", "2d", "1/3", "2/3", 0.6491], ["Te", "2d", "1/3", "2/3", 0.9218]], "relaxed_in": "r²SCAN+rVV10", "starting_structure": "a calculated one, made by putting other elements into a structure from the Materials Project or the Crystallography Open Database and relaxing it with the learned potential PET-OMat"}, "ground_state": {"method": "r²SCAN+rVV10", "program": "dft", "energy_above_hull_meV_per_atom": 21, "magnetic_order": "none"}, "notes_on_the_results": {"notes": ["The interpolation misses further points near the edges by about 16 meV, which is more than our check allows. So the figures are only a guide, and aren't counted as this crystal's values.", "The undoped crystal's own electrons and holes change the coefficient by 10 μV/K or more up to 10¹⁸ per cm³ at 300 K, up to 10¹⁹ at 600 K and up to 10²⁰ at 900 K, and the second set's often at heavier doping and lower temperature too. Those values, of which some even have their sign reversed, hang on the gap, and on giving electrons and holes the same relaxation time. r²SCAN usually makes a gap too narrow. HSE06 gives these bands a gap of 0.17 eV.", "The bands have a gap of 0.04 eV, against a gap of 0.47 eV without spin–orbit coupling. A narrow gap or an overlap can change much with the method, and these results with it.", "Within 0.3 eV of their top, the valence bands have maxima at Γ (one valley) and at a point near k = (0, 0.03, 0.46) (one valley, 0.26 eV lower). Here k is in the reciprocal axes of the conventional cell. Valleys with a barrier of under 15 meV between them count as one.", "The undoped values hang on the gap, and the coefficient above all on the assumption that electrons and holes have the same relaxation time. At 300 K the two sets disagree even in its sign, so the bands alone don't settle it.", "The highest power factor is sought among the dopings of 10¹⁷ to 10²¹ per cm³ that give the coefficient the carriers' own sign, and leave the Fermi level within 0.5 eV of the gap. At 300 K its coefficient is under 100 μV/K in size, so the carriers' own conduction of heat would leave a poor thermoelectric."]}, "run_times": {"this_property": ["r²SCAN single point, 2 runs (12 atoms): 9 s (27 k-points) and 19 s (144 k-points) on 4 vCPUs (AMD EPYC).", "r²SCAN single point with band energies (12 atoms, 98 k-points, bands at 71 k-points): 15 s on 16 vCPUs (AMD EPYC).", "r²SCAN single point with band energies (12 atoms, 98 k-points, bands at 4 k-points): 14 s on 4 vCPUs (AMD EPYC).", "r²SCAN+SOC single point with band energies, 2 runs (12 atoms, 98 k-points): 45 s (bands at 19 k-points) and 51 s (bands at 5 k-points) on 4 vCPUs.", "r²SCAN+SOC single point with band energies, 2 runs (12 atoms, 98 k-points): 3 s (bands at 10 k-points) and 3 s (bands at 27 k-points) on one H100 GPU.", "BoltzTraP2, band interpolation and Boltzmann transport (12 atoms, 13 bands, 37 irreducible k-points): 9 s on 4 vCPUs (AMD EPYC).", "BoltzTraP2, band interpolation and search for valleys (12 atoms, 13 bands, 37 irreducible k-points): 5 s on 4 vCPUs (AMD EPYC).", "Together these used 14 vCPU-minutes and 6 s of an H100."]}}